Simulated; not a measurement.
{"formula": "PdCrO2", "space_group": "R-3m", "property": "the elastic constants, and the bulk, shear and Young's moduli", "method": {"name": "small strains, starting from the crystal as relaxed in RPBE", "program": "our DFT code", "run_in": "RPBE", "as_run": ["Our DFT code strained the relaxed crystal, in RPBE."], "by_quantity": ["bulk modulus: RPBE, Hill's mean"], "in_general": "The cell is strained slightly along each independent direction, its atoms are relaxed, and the elastic constants are read from the stresses, in the ground state's own method and magnetic order. The moduli are Hill's means for a dense polycrystal at 0 K. They say how a perfect crystal gives at first, and nothing of when it yields or breaks. Our DFT code, VASP or ABINIT gives the forces and stresses, and our own scripts fit the constants to them. Outside our DFT code they also relax the atoms, and they correct VASP's stress for its cutoff.", "caveats": ["The ground state's runs didn't search the filling of the open d or f shell, so a state of lower energy, perhaps with a gap, may have been missed."]}, "notes": ["Our DFT code strained the relaxed crystal, in RPBE."], "structure": {"cell": {"a": 2.973, "c": 18.416}, "sites": [["Pd", "3a", 0, 0, 0], ["Cr", "3b", 0, 0, 0.5], ["O", "6c", 0, 0, 0.1112]], "relaxed_in": "RPBE", "starting_structure": "a calculated one from the Materials Project"}, "values": {"bulk_modulus_in_GPa": 154, "shear_modulus_in_GPa": 63, "Young's_modulus_in_GPa": 167}, "notes_on_the_results": {"notes": ["Elastic constants in GPa (atoms relaxed under strains of about 2%, x along a and y in the plane of a and b, averaged over magnetic domains): C₁₁ = 214, C₁₂ = 83.0, C₁₃ = 114, C₃₃ = 422, C₄₄ = 46.2, C₁₄ = −4.5.", "A polycrystal, by Hill's mean: bulk modulus 154 GPa, shear modulus 63.4 GPa, Young's modulus 167 GPa, Poisson's ratio 0.32."]}, "run_times": {"this_calculation": ["Our DFT code, RPBE relaxation in a fixed cell for the elastic constants, 9 runs (16 atoms, 935 k-points, spin-polarised): from 44 s (3 steps) to 4.0 min (4 steps) on 16 vCPUs, summing to 16 min."]}}